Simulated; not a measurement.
{"material": "Hf0.5Zr0.5O2 with La on 12.5% of the cation sites and compensating vacancies on 3.12% of the O sites, as a (001) film at 0% biaxial strain", "series": ["Hf0.5Zr0.5O2 with 2n La on cation sites and n anion vacancies, in a cell of 32 formula units, as a (001) film at 0% strain: the number n changes", "Hf0.5Zr0.5O2 with 4 X on cation sites and 2 anion vacancies, in a cell of 32 formula units, as a (001) film at 0% strain: the element X changes", "Fluorite oxides with 4 La on cation sites and 2 anion vacancies, in a cell of 32 formula units, as a (001) film at 0% strain: the host changes", "Hf0.5Zr0.5O2 with 4 La on cation sites and 2 anion vacancies, in a cell of 32 formula units, as a (001) film: the strain changes"], "method": "Plane-wave PAW DFT in our DFT code, with static nuclei, in a neutral periodic cell of 32 formula units, Hf14Zr14La4O62. Structures were searched with the learned potential PET-MAD, which also proposed the steps, and relaxed on r²SCAN+rVV10's forces at the k-point (¼, ¼, ¼). Values in r²SCAN, PBEsol and LDA are each relaxed again in that functional, on its own lattice, and HSE06's are single points on the r²SCAN+rVV10 structures. Energies, gaps and charges are taken on four k-points that include Γ, after a search for lower electronic states, which also tries spin in the main method, and in the others if the gap is narrow. A gap is between the last filled and the first empty level there, a defect's included. The smooth cutoff is centred at 570 eV, or 510 eV in HSE06. The film is a bulk cell with no surfaces, whose plane is held at this strain from the same composition's stress-free polar phase (positive is tensile). It can stretch and shear out of that plane. The polar phase's long axis is a, its polar and spacer layers alternate along b, and its polar axis is c. Space groups are those of the pure oxides. Each phase was tested for a plateau by relaxing its atoms further, towards 0.001 eV/Å, and then its cell if they moved, and any fall of over 0.5 meV per formula unit was kept. The cations are in one fixed quasi-random arrangement. Coordinations are Hoppe's effective ones, with their weighted bond lengths. PET-MAD tried each compensating vacancy or guest anion on each site in turn, separately in each stress-free phase. With several such vacancies that reaches only a few of their arrangements, so a phase's lowest one may lie several to tens of meV per formula unit under the one that is given. The search for the tetragonal phase leans against forms in which Hf and Zr lose their eighth bond, and of two searches for a sevenfold phase, one that keeps it whole is preferred to one that half collapses. Each rival phase is clamped to the same plane, in the lowest of the orientations that fit it best. The polar phase has the film's named orientation, and is listed again in its own lowest one, which is the fair match for its rivals. Lattices are in the first one's axes. The orientations that are tried follow the pure phase's shape and symmetry, so with dopants or vacancies an untried one can lie lower. The other methods keep the main one's orientations, which needn't be their lowest, as the functionals differ in how far they favour a denser one. A phase that wasn't found may last in an orientation that fits less well. Two cells' levels are lined up by the mean electrostatic potential at their O atoms. There is no vibrational, surface or interface energy.", "known_errors": ["The checks against measurements give mean differences, for r²SCAN+rVV10 unless another method is named. Our marks were set beforehand. A value's is in brackets, and changes between compositions or stresses have to be within 50% of their size, with 80% going the right way.", "The polar phase's lattice constants, against measured ones of HfO2 with Ce, Y or Zr and of ZrO2: 0.6% off on 16 values (mark 1%). This met our marks.", "The HSE06 gap, against a film of Hf0.5Zr0.5O2: 6% too high on 1 value (mark 10%). This met our marks.", "The tetragonal phase's energy over the monoclinic's at 0 K, against the heats of that change in hot HfO2 and ZrO2: 28% too high on 2 values (mark 30%); the change is 98% off. This missed our marks.", "Whether the dopants with which one lab found a high remanent polarisation (Y, La, Sr, Ba, Nd, Sm and Er) favour polar over monoclinic HfO2, at 6.25%, more than those with a low one (Al, Ga, In, Mg, Co and Ni): 42 of 42 pairs go the right way. This met our marks. The order within either group wasn't tested.", "Which way HfO2's phases move with more Y, Sr, Ba, Mg or Ce, against experiment: 5 of 6 go the right way. This met our marks. The wrong one is Mg's.", "Other dopants weren't checked, nor the effects of vacancies or strain.", "VASP's r²SCAN+rVV10 differs by 6% on 23 energies (of 36 meV per formula unit on average).", "In undoped crystals, on 33 energies (of 47 meV per formula unit on average), the differences from the RPA are 6% for r²SCAN+rVV10, 33% for r²SCAN, 13% for PBEsol, 35% for LDA and 50% for HSE06.", "A doped cell's stress-free phases are searched twice, the second time harder. So a lower form may remain.", "Another quasi-random arrangement of the dopants changed 84 energies between phases by 24% on average, and 28 meV per formula unit at most."], "doubts": ["Some of these results are doubtful; see the notes after them."], "energy_over_the_polar_phase_meV_per_formula_unit": {"monoclinic (P2₁/c)": {"r²SCAN+rVV10": 7.2, "r²SCAN": -6.7, "PBEsol": -7.1, "LDA": 7.1, "HSE06": -15.2, "methods_agree_on_the_sign": "no"}, "antipolar orthorhombic (Pbca)": {"r²SCAN+rVV10": 1.5, "r²SCAN": 4.5, "PBEsol": 3.8, "LDA": 2.3, "HSE06": 6.7, "methods_agree_on_the_sign": "too close to tell"}, "tetragonal (P4₂/nmc)": {"r²SCAN+rVV10": -15.5, "r²SCAN": -10.6, "PBEsol": -16.0, "LDA": -28.0, "HSE06": -14.4, "methods_agree_on_the_sign": "yes"}, "best-oriented polar": {"r²SCAN+rVV10": 0.0, "r²SCAN": 0.0, "PBEsol": 0.0, "LDA": 0.0, "HSE06": 0.0, "methods_agree_on_the_sign": "too close to tell"}}, "lowest_of_these": {"r²SCAN+rVV10": "tetragonal", "r²SCAN": "tetragonal", "PBEsol": "tetragonal", "LDA": "tetragonal", "HSE06": "monoclinic or tetragonal (within 2 meV)"}, "changes": {"from": "Hf0.5Zr0.5O2 with La on 12.5% of the cation sites and compensating vacancies on 3.12% of the O sites, stress-free", "the monoclinic (P2₁/c) phase's energy over that of the polar phase in the film's named orientation, in meV per formula unit": {"r²SCAN+rVV10": 7.5, "r²SCAN": 9.2, "PBEsol": 8.5, "LDA": 8.4, "HSE06": 12.3, "methods_agree_on_the_sign": "yes"}, "the antipolar orthorhombic (Pbca) phase's energy over that of the polar phase in the film's named orientation, in meV per formula unit": {"r²SCAN+rVV10": 3.4, "r²SCAN": 3.4, "PBEsol": 3.6, "LDA": 4.2, "HSE06": 2.6, "methods_agree_on_the_sign": "yes"}, "the tetragonal (P4₂/nmc) phase's energy over that of the polar phase in the film's named orientation, in meV per formula unit": {"r²SCAN+rVV10": 14.2, "r²SCAN": 14.6, "PBEsol": 14.2, "LDA": 14.0, "HSE06": 13.1, "methods_agree_on_the_sign": "yes", "note": "In the other case the tetragonal cell has lost many of its eighth bonds."}, "the polar phase's gap, in eV": {"r²SCAN+rVV10": -0.06, "r²SCAN": -0.03, "PBEsol": -0.01, "LDA": -0.01, "HSE06": -0.06, "methods_agree_on_the_sign": "too close to tell"}, "the polar phase's last filled and first empty levels, in eV": {"HSE06": [0.01, -0.05]}}, "phases": {"polar orthorhombic (Pca2₁)": {"search": "PET-MAD relaxed 17 starts, of which 17 kept this phase, and r²SCAN+rVV10 refined 1.", "r²SCAN+rVV10": {"a_b_c_A": [5.287, 5.112, 5.161], "angles_deg": [89.0, 90.0, 90.0], "volume_per_cation_site_A3": 34.87, "by_element": {"La": {"coordination": 7.1, "bond_A": 2.428, "bader_charge_e": 2.15}, "Hf": {"coordination": 6.6, "bond_A": 2.131, "bader_charge_e": 2.72}, "Zr": {"coordination": 6.3, "bond_A": 2.132, "bader_charge_e": 2.67}, "O": {"coordination": 3.2, "bond_A": 2.145, "bader_charge_e": -1.36}}, "mean_anion_shifts_from_fluorite_A": {"tetragonal_along_a": 0.311, "polar_along_c": 0.216, "antipolar_along_c": 0.214}, "mean_stress_in_the_plane_GPa": -0.1, "rms_shift_from_the_pure_phase_A": 0.29}, "r²SCAN": {"a_b_c_A": [5.308, 5.125, 5.173], "angles_deg": [89.0, 90.1, 90.0]}, "PBEsol": {"a_b_c_A": [5.279, 5.106, 5.151], "angles_deg": [88.9, 90.1, 90.0]}, "LDA": {"a_b_c_A": [5.228, 5.067, 5.112], "angles_deg": [88.8, 90.0, 90.0]}, "gap_eV": {"r²SCAN+rVV10": 4.19, "r²SCAN": 4.21, "PBEsol": 3.7, "LDA": 3.65, "HSE06": 5.3}, "lowest_sites_found": [{"what": "anion vacancy", "bonded_sites": ["Hf", "La", "Zr"], "nearest_dopant_A": 2.1, "nearest_vacancy_A": 6.0}, {"what": "anion vacancy", "bonded_sites": ["Hf", "Hf", "Hf", "Zr"], "nearest_dopant_A": 4.1, "nearest_vacancy_A": 6.0}]}, "monoclinic (P2₁/c)": {"search": "PET-MAD relaxed 20 starts, of which 20 kept this phase, and r²SCAN+rVV10 refined 4.", "r²SCAN+rVV10": {"a_b_c_A": [5.287, 5.112, 5.34], "angles_deg": [97.8, 90.2, 90.0], "volume_per_cation_site_A3": 35.75, "by_element": {"La": {"coordination": 6.6, "bond_A": 2.394, "bader_charge_e": 2.15}, "Hf": {"coordination": 6.4, "bond_A": 2.12, "bader_charge_e": 2.71}, "Zr": {"coordination": 6.5, "bond_A": 2.137, "bader_charge_e": 2.67}, "O": {"coordination": 3.2, "bond_A": 2.141, "bader_charge_e": -1.35}}, "mean_stress_in_the_plane_GPa": -1.4}, "r²SCAN": {"a_b_c_A": [5.308, 5.125, 5.366], "angles_deg": [97.9, 90.2, 90.0]}, "PBEsol": {"a_b_c_A": [5.279, 5.106, 5.342], "angles_deg": [98.1, 90.2, 90.0]}, "LDA": {"a_b_c_A": [5.228, 5.067, 5.291], "angles_deg": [98.1, 90.1, 90.0]}, "gap_eV": {"r²SCAN+rVV10": 4.09, "r²SCAN": 4.12, "PBEsol": 3.61, "LDA": 3.58, "HSE06": 5.18}, "last_filled_and_first_empty_levels'_shifts_from_the_polar_phase_eV": {"HSE06": [-0.02, -0.13]}, "lowest_sites_found": [{"what": "anion vacancy", "bonded_sites": ["Hf", "La", "Zr"], "nearest_dopant_A": 2.1, "nearest_vacancy_A": 5.5}, {"what": "anion vacancy", "bonded_sites": ["Hf", "Hf", "Zr"], "nearest_dopant_A": 3.6, "nearest_vacancy_A": 5.5}]}, "antipolar orthorhombic (Pbca)": {"search": "PET-MAD relaxed 19 starts, of which 19 kept this phase, and r²SCAN+rVV10 refined 2.", "r²SCAN+rVV10": {"a_b_c_A": [5.287, 5.112, 5.15], "angles_deg": [89.9, 89.7, 90.0], "volume_per_cation_site_A3": 34.8, "by_element": {"La": {"coordination": 7.1, "bond_A": 2.426, "bader_charge_e": 2.15}, "Hf": {"coordination": 6.6, "bond_A": 2.132, "bader_charge_e": 2.72}, "Zr": {"coordination": 6.5, "bond_A": 2.143, "bader_charge_e": 2.67}, "O": {"coordination": 3.2, "bond_A": 2.149, "bader_charge_e": -1.36}}, "mean_stress_in_the_plane_GPa": 1.1}, "r²SCAN": {"a_b_c_A": [5.308, 5.125, 5.164], "angles_deg": [89.9, 89.6, 90.0]}, "PBEsol": {"a_b_c_A": [5.279, 5.106, 5.141], "angles_deg": [89.9, 89.7, 90.0]}, "LDA": {"a_b_c_A": [5.228, 5.067, 5.099], "angles_deg": [89.9, 89.9, 90.0]}, "gap_eV": {"r²SCAN+rVV10": 4.21, "r²SCAN": 4.21, "PBEsol": 3.72, "LDA": 3.7, "HSE06": 5.31}, "last_filled_and_first_empty_levels'_shifts_from_the_polar_phase_eV": {"HSE06": [-0.06, -0.04]}, "lowest_sites_found": [{"what": "anion vacancy", "bonded_sites": ["Hf", "La", "Zr"], "nearest_dopant_A": 2.1, "nearest_vacancy_A": 6.6}, {"what": "anion vacancy", "bonded_sites": ["Hf", "Hf", "La"], "nearest_dopant_A": 2.0, "nearest_vacancy_A": 6.6}]}, "tetragonal (P4₂/nmc)": {"search": "PET-MAD relaxed 19 starts, of which 18 kept this phase, and r²SCAN+rVV10 refined 3.", "r²SCAN+rVV10": {"a_b_c_A": [5.287, 5.112, 5.153], "angles_deg": [91.4, 89.5, 90.0], "volume_per_cation_site_A3": 34.81, "by_element": {"La": {"coordination": 7.5, "bond_A": 2.442, "bader_charge_e": 2.14}, "Hf": {"coordination": 6.6, "bond_A": 2.136, "bader_charge_e": 2.73}, "Zr": {"coordination": 6.6, "bond_A": 2.157, "bader_charge_e": 2.69}, "O": {"coordination": 3.3, "bond_A": 2.163, "bader_charge_e": -1.36}}, "mean_stress_in_the_plane_GPa": 1.8, "rms_shift_from_the_pure_phase_A": 0.36, "share_of_Hf_and_Zr_with_eight_bonds_of_those_that_vacancies_allow": 0.24}, "r²SCAN": {"a_b_c_A": [5.308, 5.125, 5.167], "angles_deg": [91.5, 89.5, 90.0]}, "PBEsol": {"a_b_c_A": [5.279, 5.106, 5.14], "angles_deg": [91.4, 89.5, 90.0]}, "LDA": {"a_b_c_A": [5.228, 5.067, 5.093], "angles_deg": [91.1, 89.6, 90.0]}, "gap_eV": {"r²SCAN+rVV10": 4.29, "r²SCAN": 4.31, "PBEsol": 3.81, "LDA": 3.81, "HSE06": 5.45}, "last_filled_and_first_empty_levels'_shifts_from_the_polar_phase_eV": {"HSE06": [0.06, 0.21]}, "lowest_sites_found": [{"what": "anion vacancy", "bonded_sites": ["Zr", "Zr", "Zr", "Zr"], "nearest_dopant_A": 4.2, "nearest_vacancy_A": 6.4}, {"what": "anion vacancy", "bonded_sites": ["Hf", "Hf", "Zr", "Zr"], "nearest_dopant_A": 4.3, "nearest_vacancy_A": 6.4}]}, "best-oriented polar": {"search": "PET-MAD relaxed 19 starts, of which 19 kept this phase, and r²SCAN+rVV10 refined 2.", "r²SCAN+rVV10": {"a_b_c_A": [5.287, 5.112, 5.161], "angles_deg": [89.0, 90.0, 90.0], "volume_per_cation_site_A3": 34.87, "by_element": {"La": {"coordination": 7.1, "bond_A": 2.427, "bader_charge_e": 2.15}, "Hf": {"coordination": 6.6, "bond_A": 2.131, "bader_charge_e": 2.72}, "Zr": {"coordination": 6.3, "bond_A": 2.132, "bader_charge_e": 2.67}, "O": {"coordination": 3.2, "bond_A": 2.145, "bader_charge_e": -1.36}}, "mean_stress_in_the_plane_GPa": -0.1}, "r²SCAN": {"a_b_c_A": [5.308, 5.125, 5.173], "angles_deg": [89.0, 90.1, 90.0]}, "PBEsol": {"a_b_c_A": [5.279, 5.106, 5.151], "angles_deg": [88.9, 90.1, 90.0]}, "LDA": {"a_b_c_A": [5.228, 5.067, 5.112], "angles_deg": [88.8, 90.0, 90.0]}, "gap_eV": {"r²SCAN+rVV10": 4.19, "r²SCAN": 4.21, "PBEsol": 3.7, "LDA": 3.65, "HSE06": 5.3}, "last_filled_and_first_empty_levels'_shifts_from_the_polar_phase_eV": {"HSE06": [0.0, 0.0]}}, "non-polar orthorhombic (Pbcn)": {"not_found": "It wasn't found without stress, so it wasn't tried as a film."}}, "r²SCAN+rVV10_structure_of_the_polar_phase": {"cell_A": [[10.575, 0.0, 0.0], [0.0, 10.223, 0.0], [-0.003, 0.177, 10.32]], "fractional_positions": {"La": "0.0085 0.0014 0.0093; 0.2434 0.4956 0.2458; 0.4985 0.4852 0.5051; 0.5050 0.7680 0.7479", "Hf": "0.0069 0.0117 0.4940; 0.9792 0.2476 0.7456; 0.0152 0.5097 0.5039; 0.9858 0.7402 0.2533; 0.2590 0.2381 0.4958; 0.2626 0.7462 0.4986; 0.5103 0.2396 0.2571; 0.4781 0.2271 0.7548; 0.5117 0.5120 0.9873; 0.4844 0.7431 0.2494; 0.7563 0.9914 0.7718; 0.7597 0.2480 0.9986; 0.7617 0.2514 0.5003; 0.7644 0.7406 0.9986", "Zr": "0.9758 0.2499 0.2530; 0.0143 0.5127 0.0005; 0.9865 0.7437 0.7437; 0.2331 0.0113 0.2578; 0.2245 0.0099 0.7390; 0.2597 0.2354 0.9823; 0.2399 0.5175 0.7457; 0.2675 0.7444 0.9972; 0.5120 0.0132 0.0105; 0.5037 0.0049 0.4948; 0.7397 0.0022 0.2574; 0.7322 0.5155 0.2447; 0.7588 0.5088 0.7619; 0.7617 0.7338 0.4946", "O": "0.1481 0.1587 0.1315; 0.1106 0.1513 0.3749; 0.1202 0.1504 0.6187; 0.1215 0.1614 0.8643; 0.0498 0.4119 0.1757; 0.1664 0.4046 0.4500; 0.0740 0.4136 0.6898; 0.1891 0.4174 0.9585; 0.1226 0.6665 0.1177; 0.1081 0.6474 0.3808; 0.1335 0.6503 0.6235; 0.1153 0.6411 0.8690; 0.0698 0.9134 0.2110; 0.1786 0.9198 0.4384; 0.0527 0.9161 0.6698; 0.1794 0.8964 0.9021; 0.3933 0.1493 0.1214; 0.3686 0.1044 0.3738; 0.3732 0.1174 0.6199; 0.3629 0.0983 0.8707; 0.3848 0.3432 0.3645; 0.3379 0.3571 0.6560; 0.4215 0.3485 0.9047; 0.3940 0.6211 0.1156; 0.3608 0.6299 0.3704; 0.3684 0.6200 0.6270; 0.3669 0.6097 0.8760; 0.3196 0.8574 0.1754; 0.4325 0.8430 0.4270; 0.3186 0.8656 0.6573; 0.4264 0.8529 0.9436; 0.6433 0.1412 0.1331; 0.6164 0.1343 0.3918; 0.6138 0.1438 0.8820; 0.5419 0.4028 0.1512; 0.6623 0.3764 0.3766; 0.5994 0.2859 0.6184; 0.6678 0.3988 0.9044; 0.6329 0.6452 0.1232; 0.6188 0.6463 0.3689; 0.6504 0.6057 0.6276; 0.6320 0.6367 0.8818; 0.5686 0.9140 0.1847; 0.6757 0.8996 0.4257; 0.5866 0.9918 0.6737; 0.6641 0.9011 0.9268; 0.8779 0.1281 0.1355; 0.8612 0.1117 0.3806; 0.8667 0.1084 0.6268; 0.8595 0.1282 0.8732; 0.8080 0.3610 0.1549; 0.9166 0.3515 0.4219; 0.8295 0.3557 0.6595; 0.9221 0.3594 0.9103; 0.8819 0.6182 0.1226; 0.8637 0.6041 0.3725; 0.8946 0.6125 0.6255; 0.8733 0.6157 0.8779; 0.8276 0.8562 0.1575; 0.9221 0.8458 0.4226; 0.7943 0.8307 0.6685; 0.8944 0.8581 0.8861"}}, "notes_on_the_results": {"doubts": ["The cell that is listed as tetragonal is so only on average. It has distorted with the cell's own period, and only 24% of the Hf and Zr that could have eight bonds keep them. An undistorted tetragonal phase would lie higher."]}, "run_times": ["one phase's search with PET-MAD, and its r²SCAN+rVV10 relaxations in our DFT code, 3 runs (94 atoms): 1,320 to 1,995 s each on 4 vCPUs (AMD EPYC).", "one phase's search with PET-MAD, and its r²SCAN+rVV10 relaxations in our DFT code, 7 runs (94 atoms): 1,019 to 6,401 s each on 8 vCPUs (AMD EPYC, Intel Xeon).", "tighter r²SCAN+rVV10 relaxations of the phases in our DFT code, 6 runs (94 atoms): 72 to 232 s each on 8 vCPUs (AMD EPYC 9755, Intel Xeon, Intel Xeon 6975P-C).", "one phase's r²SCAN+rVV10 relaxations in our DFT code as a clamped film, with starts and steps from PET-MAD, 5 runs (94 atoms): 164 to 671 s each on 8 vCPUs (AMD EPYC, AMD EPYC 9755, Intel Xeon).", "r²SCAN+rVV10 single points in our DFT code, with a search for lower electronic states and Bader charges (94 atoms): 2,157 s on 8 vCPUs (AMD EPYC 9755).", "the phases, bands and saddle relaxed again in r²SCAN, in our DFT code, with steps from PET-MAD (94 atoms): 2,246 s on 8 vCPUs (AMD EPYC 9755).", "tighter r²SCAN relaxations of the phases in our DFT code (94 atoms): 373 s on 8 vCPUs (AMD EPYC 9755).", "r²SCAN single points in our DFT code, with a search for lower electronic states (94 atoms): 584 s on 8 vCPUs (AMD EPYC 9755).", "the phases, bands and saddle relaxed again in PBEsol, in our DFT code, with steps from PET-MAD (94 atoms): 1,774 s on 8 vCPUs (AMD EPYC 9755).", "tighter PBEsol relaxations of the phases in our DFT code (94 atoms): 235 s on 8 vCPUs (AMD EPYC 9755).", "PBEsol single points in our DFT code, with a search for lower electronic states (94 atoms): 195 s on 8 vCPUs (AMD EPYC 9755).", "the phases, bands and saddle relaxed again in LDA, in our DFT code, with steps from PET-MAD (94 atoms): 1,524 s on 8 vCPUs (AMD EPYC 9755).", "tighter LDA relaxations of the phases in our DFT code (94 atoms): 232 s on 8 vCPUs (AMD EPYC 9755).", "LDA single points in our DFT code, with a search for lower electronic states (94 atoms): 134 s on 8 vCPUs (AMD EPYC 9755).", "HSE06 single points in our DFT code, with a search for lower electronic states (94 atoms): 71 s on one H100."]}